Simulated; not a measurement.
{"formula": "K2NaTlCl6", "space_group": "P2_1/c", "property": "refractive index and optical absorption", "method": {"name": "r²SCAN+rVV10 by independent particles, moved to HSE06's gap, without excitons, local fields, phonons or spin–orbit coupling", "program": "dft", "known_error": "In our tests on 54 crystals with direct gaps over 1.2 eV, it missed the refractive index measured below the gap by 3% on average, while Abbe numbers were about a quarter too high, and absorption near the edge was often only half the measured."}, "notes": ["If p, d or f levels of Tl form a band edge, spin–orbit coupling mixes them, which can brighten a weak or forbidden transition, though not one that parity forbids.", "The onsets share the error of HSE06's gap. In our tests on 150 semiconductors to which it gave 1 to 4 eV, HSE06 missed the measured gap by 0.3 eV on average, and was up to about 1 eV too narrow in ionic ones.", "The remaining notes are on the crystal's structure and ground state.", "The gap of a halide in r²SCAN+rVV10 is typically 25 to 35% too narrow, by our tests."], "caution": "The crystal's structure or ground state is in some doubt; see the notes after the results.", "values": {"refractive_index_at_long_wavelengths": 1.75, "electronic_permittivity": 3.08, "refractive_index_at_589_nm": 1.8, "birefringence_at_long_wavelengths": 0.003, "birefringence_at_589_nm": 0.003, "abbe_number": 20, "onset_of_direct_absorption_at_1_per_μm_eV": 3.76, "onset_above_band_gap_eV": 0.13, "onset_of_direct_absorption_at_10_per_μm_eV": 3.96, "direct_absorption_at_589_nm_per_μm": 0, "efficiency_of_an_ideal_solar_cell_0.5_μm_thick_by_direct_absorption_percent": 0.4}, "structure": {"cell": {"a": 7.041, "b": 7.494, "c": 12.356, "beta": 124.35}, "sites": [["K", "4e", 0.2222, 0.081, 0.7506], ["Na", "2a", 0, 0, 0], ["Tl", "2d", 0.5, 0, 0.5], ["Cl", "4e", 0.1473, 0.1867, 0.4504], ["Cl", "4e", 0.269, 0.7037, 0.4509], ["Cl", "4e", 0.3572, 0.0213, 0.2564]], "relaxed_in": "r²SCAN+rVV10", "starting_structure": "a calculated one from the Alexandria database"}, "ground_state": {"method": "r²SCAN+rVV10", "program": "dft", "energy_above_hull_meV_per_atom": 0, "magnetic_order": "none"}, "notes_on_the_results": {"notes": ["Every transition is moved up by 0.79 eV, which makes the least direct gap 3.70 eV, as in HSE06. The band gap in HSE06 is 3.63 eV, and without phonons nothing is absorbed between the two.", "The transition across r²SCAN+rVV10's least direct gap, at Γ, is forbidden or nearly so: its Kane energy 2|p|²/m is under 0.01 eV. The first transition at that point whose mean Kane energy is 1 eV or more lies 0.10 eV higher.", "The polarisations' onsets lie close together: their spread, from where one reaches 1 per μm to where all do, is 0.03 eV.", "Up to 11 eV, the mean ε₂, smoothed by 0.1 eV, has peaks of 2.4 at 4.3 eV, 6.1 at 6.0 eV and 4.7 at 8.9 eV.", "The remaining notes are on the crystal's structure and ground state.", "Learned potentials relaxed some other structures of this formula and put them higher, and DFT didn't calculate them, so one may still be lower."]}, "run_times": {"this_property": ["HSE06 single point with band energies (20 atoms, 24 k-points, bands at 5 k-points): 36 s on 32 vCPUs (Intel Xeon).", "r²SCAN+rVV10 single point with independent-particle optics (20 atoms, 36 k-points, 18-point k-mesh for the optics, 179 bands, k·p interpolation between the k-points): 19 s on 16 vCPUs (AMD EPYC).", "r²SCAN+rVV10 single point with independent-particle optics (20 atoms, 36 k-points, 1 k-point for the optics, 42 empty bands): 30 s on 16 vCPUs (Intel Xeon).", "Together these used 32 vCPU-minutes."]}}